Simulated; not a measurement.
{"formula": "BiOCl", "space_group": "P4/nmm", "property": "the gap and the moments in a hybrid functional", "method": {"name": "a hybrid functional, starting from the crystal as relaxed in r²SCAN+rVV10", "program": "dft", "settings": {"hybrid": "r2SCAN0"}, "run_in": "r²SCAN0", "as_run": ["The DFT code calculated the crystal as relaxed in r²SCAN+rVV10, with no atom moved, in r²SCAN0, which has 25% exact exchange at every range, with the rest of exchange and correlation from r²SCAN."], "in_general": "Bands and any moments are made self-consistent in the hybrid from the ground state's magnetic order, with atoms held and without spin–orbit coupling. The less a crystal screens, the more exact exchange it needs. In our tests against 125 nonmagnetic solids' measured gaps, HSE06 was mostly nearer where PBE0 gave under 5 eV, which averaged 0.5 too wide. PBE0 was nearer above. Beyond 6.5 eV both fell short. The DFT code gives the levels and the moments, and our own scripts find the band edges among them.", "caveats": ["Spin–orbit coupling, which is left out, may narrow this gap. In our tests on 266 insulators with bismuth, pooled over methods from PBE and r²SCAN to hybrids and G₀W₀, it took 0.45 eV off the gap in the median, and up to 1.7."]}, "notes": ["The DFT code calculated the crystal as relaxed in r²SCAN+rVV10, with no atom moved, in r²SCAN0, which has 25% exact exchange at every range, with the rest of exchange and correlation from r²SCAN."], "structure": {"origin_choice": 2, "cell": {"a": 3.887, "c": 7.377}, "sites": [["Bi", "2c", 0.25, 0.25, 0.17], ["O", "2a", 0.75, 0.25, 0], ["Cl", "2c", 0.25, 0.25, 0.6492]], "relaxed_in": "r²SCAN+rVV10", "starting_structure": "a measured one from the Crystallography Open Database"}, "values": {"band_gap_by_r²SCAN0_in_eV": 4.57}, "notes_on_the_results": {"notes": ["Band gap (r²SCAN0): 4.57 eV, indirect, from a point near k = (0.41, 0, 0.48) to Z. The least direct gap is 5.12 eV, at Z. Spin–orbit coupling, which is left out, may narrow this gap. In our tests on 266 insulators with bismuth, pooled over methods from PBE and r²SCAN to hybrids and G₀W₀, it took 0.45 eV off the gap in the median, and up to 1.7. r²SCAN+rVV10's own gap is 2.98 eV, and its least direct gap is 3.42 eV. Here k is in the reciprocal axes of the conventional cell."]}, "run_times": {"this_calculation": ["r²SCAN0 single point with band energies (6 atoms, 72 k-points, bands at 4 k-points): 19 s on 16 vCPUs (AMD EPYC)."]}}